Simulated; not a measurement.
{"formula": "YAg2Cl5", "space_group": "C2/c", "property": "refractive index and optical absorption", "method": {"name": "r²SCAN+rVV10 by independent particles, moved to HSE06's gap, without excitons, local fields, phonons or spin–orbit coupling", "program": "dft", "known_error": "In our tests on 54 crystals with direct gaps over 1.2 eV, it missed the refractive index measured below the gap by 3% on average, while Abbe numbers were about a quarter too high, and absorption near the edge was often only half the measured."}, "notes": ["The onsets rest on HSE06's gap, which is too narrow in such halides, and leave out excitons, which lower a real edge and so take back part of that error. In our tests on five, that gap lay from 1.5 eV under the measured edge of absorption to 0.3 above it.", "The remaining notes are on the crystal's structure and ground state.", "r²SCAN+rVV10 puts Cu's and Ag's filled d levels too high, so such a compound's gap is typically 1 to 2 eV too narrow, and can close."], "values": {"refractive_index_at_long_wavelengths": 1.87, "electronic_permittivity": 3.51, "refractive_index_at_589_nm": 1.91, "refractive_index_at_589_nm_by_polarisation": {"at 24° from c": 1.88, "along b": 1.92, "at 44° from a": 1.93}, "birefringence_at_long_wavelengths": 0.047, "birefringence_at_589_nm": 0.053, "abbe_number": 32, "onset_of_direct_absorption_at_1_per_μm_eV": 4.63, "onset_above_band_gap_eV": 0.42, "onset_of_direct_absorption_at_10_per_μm_eV": 4.98, "direct_absorption_at_589_nm_per_μm": 0, "efficiency_of_an_ideal_solar_cell_0.5_μm_thick_by_direct_absorption_percent": 0.0}, "structure": {"cell": {"a": 12.637, "b": 6.972, "c": 9.687, "beta": 110.28}, "sites": [["Ag", "8f", 0.1203, 0.4684, 0.1966], ["Y", "4a", 0, 0, 0], ["Cl", "4e", 0, 0.8333, 0.25], ["Cl", "8f", 0.0926, 0.3212, 0.4503], ["Cl", "8f", 0.2001, 0.1423, 0.1339]], "relaxed_in": "r²SCAN+rVV10", "starting_structure": "a calculated one from the Alexandria database"}, "ground_state": {"method": "r²SCAN+rVV10", "program": "dft", "energy_above_hull_meV_per_atom": 34, "magnetic_order": "none"}, "notes_on_the_results": {"notes": ["Every transition is moved up by 1.03 eV, which makes the least direct gap 4.39 eV, as in HSE06. The band gap in HSE06 is 4.21 eV, and without phonons nothing is absorbed between the two.", "The transition across r²SCAN+rVV10's least direct gap, at Γ, is weak: its Kane energy 2|p|²/m is 0.01 eV, as a mean over polarisations. The first transition at that point whose mean Kane energy is 1 eV or more lies 1.33 eV higher.", "Some polarisation reaches 1 per μm at 4.56 eV, and at 4.84 eV all of them do, a spread of 0.27 eV. The first polarisation lies along a and the last along c, 67° apart.", "Up to 11 eV, the mean ε₂, smoothed by 0.1 eV, has a peak of 4.1 at 7.7 eV."]}, "run_times": {"this_property": ["HSE06 single point with band energies (16 atoms, 15 k-points, bands at 6 k-points): 24 s on 16 vCPUs (Intel Xeon).", "r²SCAN+rVV10 single point with independent-particle optics (16 atoms, 48 k-points, 24-point k-mesh for the optics, 167 bands, k·p interpolation between the k-points): 1.9 min on 4 vCPUs (Intel Xeon).", "r²SCAN+rVV10 single point with independent-particle optics (16 atoms, 48 k-points, 1 k-point for the optics, 43 empty bands): 58 s on 4 vCPUs (Intel Xeon).", "Together these used 18 vCPU-minutes."]}}